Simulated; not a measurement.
{"formula": "CsRh3S5", "space_group": "C2/m", "property": "electric field gradients and quadrupole couplings", "method": {"name": "r²SCAN", "program": "dft", "known_error": "In our tests on 74 crystals, 83 quadrupole couplings of various elements lay typically 10% from the measured ones, and within 25% four times in five, though small ones can be far off."}, "notes": ["The gradients are for atoms at rest. Vzz is the tensor's principal value of largest size. A coupling is the size of eQVzz/h, for the isotope's tabulated quadrupole moment Q (Stone, IAEA, INDC(NDS)-0833, 2021). A site's number counts its element's sites in the structure's order."], "caution": "The crystal's structure or ground state is in some doubt; see the notes after the results.", "values": {"sites": {"Cs": {"Vzz_1e21_V_per_m2": -11.0, "asymmetry": 0.48, "isotope": "133Cs", "quadrupole_coupling_size_MHz": 0.912, "highest_NQR_line_MHz": 0.191}, "Rh1": {"Vzz_1e21_V_per_m2": 8.04, "asymmetry": 0.6}, "Rh2": {"Vzz_1e21_V_per_m2": 3.61, "asymmetry": 0.65}, "Rh3": {"Vzz_1e21_V_per_m2": -3.85, "asymmetry": 0.32}, "Rh4": {"Vzz_1e21_V_per_m2": -7.68, "asymmetry": 0.18}, "S1": {"Vzz_1e21_V_per_m2": -4.77, "asymmetry": 0.3, "Vzz_axis": "at 75° to its shortest bond (to Rh)", "isotope": "33S", "quadrupole_coupling_size_MHz": 8.0, "highest_NQR_line_MHz": 4.06}, "S2": {"Vzz_1e21_V_per_m2": -5.8, "asymmetry": 0.67, "Vzz_axis": "at 64° to its shortest bond (to Rh)", "isotope": "33S", "quadrupole_coupling_size_MHz": 9.73, "highest_NQR_line_MHz": 5.22}, "S3": {"Vzz_1e21_V_per_m2": -5.95, "asymmetry": 0.4, "Vzz_axis": "at 60° to its shortest bond (to Rh)", "isotope": "33S", "quadrupole_coupling_size_MHz": 9.98, "highest_NQR_line_MHz": 5.12}, "S4": {"Vzz_1e21_V_per_m2": -5.84, "asymmetry": 0.32, "Vzz_axis": "at 61° to its shortest bond (to Rh)", "isotope": "33S", "quadrupole_coupling_size_MHz": 9.8, "highest_NQR_line_MHz": 4.98}, "S5": {"Vzz_1e21_V_per_m2": -5.42, "asymmetry": 0.65, "Vzz_axis": "along a", "isotope": "33S", "quadrupole_coupling_size_MHz": 9.1, "highest_NQR_line_MHz": 4.86}}}, "structure": {"cell": {"a": 19.404, "b": 3.573, "c": 12.285, "beta": 122.77}, "sites": [["Cs", "4i", 0.2464, 0, 0.3367], ["Rh", "2a", 0, 0, 0], ["Rh", "2c", 0, 0, 0.5], ["Rh", "4i", 0.3376, 0, 0.1121], ["Rh", "4i", 0.4853, 0, 0.7327], ["S", "4i", 0.0728, 0, 0.8926], ["S", "4i", 0.0837, 0, 0.4082], ["S", "4i", 0.2416, 0, 0.8904], ["S", "4i", 0.4236, 0, 0.8548], ["S", "4i", 0.4307, 0, 0.3522]], "relaxed_in": "r²SCAN", "starting_structure": "a guess, made by putting other elements into another crystal's structure, and relaxing or resizing it with learned potentials"}, "ground_state": {"method": "r²SCAN", "program": "dft", "energy_above_hull_meV_per_atom": 0, "magnetic_order": "none"}, "notes_on_the_results": {"notes": ["By Löwdin's projections, S2's p orbital along the axis of Vzz holds 1.56 electrons, and the two across it 1.43 each on average; S3's p orbital along the axis of Vzz holds 1.52 electrons, and the two across it 1.41 each on average; S4's p orbital along the axis of Vzz holds 1.57 electrons, and the two across it 1.46 each on average. These counts move charge from anions to cations, so they compare only between sites with like neighbours, and to about 0.03 electron. In our tests an imbalance of under 0.2 electron followed the gradient poorly.", "The remaining notes are on the crystal's structure and ground state.", "In r²SCAN, a gap as narrow as this crystal's is often half the real one, or less."]}, "run_times": {"this_property": ["r²SCAN single point with electric field gradients (18 atoms, 135 k-points): 13 s on 16 vCPUs (Intel Xeon).", "r²SCAN single point (18 atoms, 135 k-points): 10 s on 16 vCPUs (AMD EPYC).", "Together these used 6.1 vCPU-minutes."]}}